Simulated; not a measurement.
{"property": "hyperfine couplings of a paramagnetic defect, as ESR and ENDOR would see them", "host": "germanium", "formula": "Ge", "defect": "Ag on a site of Ge", "symbol": "Ag_Ge", "charge": -2, "spin_S": "1/2", "method": "Every coupling is calculated by DFT, and not measured, in the plane-wave PAW program VASP 6.6.1 (a patched build), with the tensors as in Szász, Hornos, Marsman and Gali (Phys. Rev. B 88, 075202). Each is under its method's name: the screened hybrid HSE06; DD-PBE0, an unscreened hybrid with a share of 1/ε∞ = 0.065 of exact exchange (with ε∞ from HSE06 in our DFT code); the meta-GGA r²SCAN; or the GGA PBEsol. With less exact exchange a trapped carrier tends to spread further. The cell has 216 sites, on the measured lattice (at 298 K, doi:10.1107/S0021889875010965), with one mean-value k-point, a cutoff of 400 eV and the PAW files Ag_sv_GW and Ge_GW. The starting structure and the spin came from an earlier search over sites, shapes and spins, in r²SCAN and HSE06 in our DFT code. HSE06 relaxed it at that spin, aiming at forces under 0.05 eV/Å. Each method was then made self-consistent at that one structure and spin, from HSE06's orbitals. To show the one k-point's error, which is probably smaller in the hybrids, PBEsol was also run on a 2×2×2 Monkhorst–Pack mesh. The contact term includes VASP's perturbative term for the core's polarisation at Ag, which VASP finds with a GGA's potential in every method. It leaves out the frozen core's polarisation at Ge. No quadrupole coupling is given for Ge, as the field gradient there depends too much on the PAW file or on spin–orbit coupling. The calculation is scalar-relativistic, with no spin–orbit coupling, and so has no g shift and no orbital term. It has no vibrations either. Nuclear spins, moments and abundances are from EasySpin's table, after Stone (IAEA INDC(NDS)-0658 and 0650).", "lab_check": "For transition-metal guests' own nuclei, the method missed its check against 28 measured couplings: HSE06's median error in a coupling's size was 39%, with 8 within 30%. DD-PBE0's was 39%, r²SCAN's 51% and PBEsol's 48%. Even the 16 d³ and d⁵ ions of V to Fe, which have little orbital moment, were all too small in size in HSE06, by 30 to 57%. The 5 d⁷ and d⁸ ions of Co, Ni and Cu, whose orbital term is left out, were all too large, by 15 to 216%. For nuclei other than transition-metal guests' own, the method passed its check against 73 measured couplings of 45 centres: HSE06's median error in a coupling's size was 7%, with 65 within 30%. DD-PBE0's was 7%, r²SCAN's 10% and PBEsol's 19%. HSE06's median error in 16 measured quadrupole couplings' sizes was 8%, and 58 of 71 centres had the point group of their source's model. Signs weren't checked, and many of the measured values were read from abstracts or from others' tables. Another 8 measured centres have no finished calculation.", "known_error": "In tests in HSE06 on a few centres, the largest coupling of the atom with the most spin changed by up to 7% in a cell twice as large (5 centres, in SiC, AlN, Si₃N₄ and HfO₂), by up to 3% with a higher cutoff and finer grids (9 centres), and by under 1% when relaxed further (10). In the first two of those tests, weaker couplings changed by up to 11% and 6%. All of those were at the Γ point. For five more centres in smaller cells of InGaZnO₄, In₂O₃ and ZnO, three of them at a mean-value point, the higher cutoff and finer grids changed none by over 4%. In narrower gaps the spin reaches further, and the errors are larger: for Se⁺ in Si, in PBEsol, 512 sites on a mesh changed the nearest Si's coupling by about 20%, and a weaker one by over a factor of two. Each PAW file was tested on a few small radicals or free ions, against all-electron X2C in PySCF in the same functional, with the coupling's operator by our own code. Each isotope below has VASP's error in a for the worst test with s-like spin, and for the worst with pure p or d spin, whose a comes from polarisation alone, where there was such a test. Those errors are percentages of the all-electron HSE06 value, and a positive one lies on the side away from zero. With p or d spin, much of r²SCAN's and PBEsol's difference from HSE06 in a is this error in the core's treatment, so b and the atoms' spins compare the functionals more fairly. The field gradients weren't tested in that way. Quadrupole couplings of B, Zn, Ga, Ge and In may be somewhat off. Searching 47 defects again, with three times the random moves, found a state that was over 0.1 eV lower at 5 of their 154 stable charges (3%), all in oxides.", "definitions": "Couplings are for H = S·A·I, with the state's whole spin S, and include the sign of the isotope's magnetic moment. The isotropic part a is the contact term. The axial part b is half of the dipolar principal value of largest size, so an axial tensor has a + 2b along its axis and a − b across it. At g = 2, 28.0 MHz splits a line by 1 mT. Vzz is the electric field gradient's principal value of largest size, and η is |Vxx − Vyy|/|Vzz|. In the methods other than HSE06, b and Vzz are from the principal values whose axes lie nearest to HSE06's. An atom's spin is the net spin, in electrons, of all the space that is nearer to it than to any other atom, so a vacancy's is shared among its neighbours. The parts by angular momentum are those within its PAW sphere, which misses much of a diffuse orbital and can take in some of a neighbour's. Places are in Å from the defect's middle. They and the axes are in the Cartesian frame of the primitive cell below. A small v is a vacancy.", "notes": ["In HSE06 14% of the net spin lies on the half of the cell's atoms that are furthest from the defect and from its main spins, so its couplings probably depend on the cell's size.", "In PBEsol the largest coupling of the atom with the most spin differs between the one k-point and the mesh by 29% of the larger, so the other methods' values may be rough too.", "Spin lies in the d shell of Ag. Except in high-spin d⁵ and octahedral d³, the missing orbital term can change its couplings by up to a factor of three, or even their sign."], "structure_in_HSE06": {"in_words": "One Ag lies on a 4-fold site of Ge, with 4 Ge at 2.43 to 2.48 Å.", "atoms_as_element_x_y_z_spin": ["Ag 0.00 0.00 0.00 0.14", "Ge -1.40 1.48 -1.33 0.06", "Ge 1.49 -1.40 -1.32 0.06", "Ge -1.39 -1.39 1.44 0.00", "Ge 1.45 1.43 1.41 0.23"]}, "spin_on_all_atoms_by_element": {"HSE06": {"Ag": 0.14, "Ge": 0.86}, "DD-PBE0": {"Ag": 0.12, "Ge": 0.88}, "r²SCAN": {"Ag": 0.13, "Ge": 0.87}, "PBEsol": {"Ag": 0.11, "Ge": 0.89}, "PBEsol on the mesh": {"Ag": 0.11, "Ge": 0.89}}, "isotopes": {"¹⁰⁷Ag": {"I": "1/2", "γ/2π_MHz/T": -1.731, "natural_abundance_percent": 51.839, "tests_on_radicals": {"with pure d spin": {"all_electron_a_in_HSE06_MHz": 108, "VASP's_error_percent": {"HSE06": 2}}, "with s-like spin": {"all_electron_a_in_HSE06_MHz": -1759, "VASP's_error_percent": {"HSE06": 1, "r²SCAN": 1, "PBEsol": 0}}, "VASP's_error_in_b_in_HSE06_percent": 1}}, "⁷³Ge": {"I": "9/2", "γ/2π_MHz/T": -1.49, "Q_barn": -0.19, "natural_abundance_percent": 7.73, "tests_on_radicals": {"with s-like spin": {"all_electron_a_in_HSE06_MHz": -209, "VASP's_error_percent": {"HSE06": 1, "r²SCAN": -2, "PBEsol": 1}}, "with pure p spin": {"all_electron_a_in_HSE06_MHz": -60.2, "VASP's_error_percent": {"HSE06": -3, "r²SCAN": -14, "PBEsol": 0}}, "VASP's_error_in_b_in_HSE06_percent": 1}}}, "about_the_shells": "No symmetry was imposed on the runs. The approximate point group has those of the crystal's operations that keep the nearby atoms within 0.07 Å (0.2 Å in a flexible network, if its bonds match), and the main spins and their couplings within 15%, in HSE06 or on a mesh if one was run. Spins and tensors are averaged over it, since the supercell and its k-point often have less symmetry than the defect. Where they split like nuclei by more than that, the group found is too low. A shell is the nuclei of one element that lie about as far from the defect's middle and whose principal values match within about 5% of the largest, by symmetry or by chance. Its values are their mean, and its place, neighbours and axis are those of one of them. Only the defect's own atoms, those with the most spin and the most strongly coupled are given, and none that lies nearly as close to the defect's image in the next cell. The values are for one frozen structure, whose spin can be gathered on fewer atoms than ESR finds. A real centre that hops or tunnels between like distortions shows their average, and one on another of the host's sites may differ.", "shells": [{"nucleus": "¹⁰⁷Ag", "count": 1, "role": "the defect's own", "caution": "Some of these results are doubtful; see the notes after them.", "place_Å": "0.00 0.00 0.00", "from_the_nearest_atom_with_the_most_spin_Å": 2.48, "neighbours": "4 Ge at 2.43 to 2.48 Å", "spin_on_each_atom": {"HSE06": 0.141, "DD-PBE0": 0.125, "r²SCAN": 0.133, "PBEsol": 0.11, "PBEsol on the mesh": 0.111}, "spin_in_its_sphere_in_HSE06": {"s": -0.001, "p": 0.021, "d": 0.042}, "isotropic_a_MHz": {"HSE06": 13.2, "DD-PBE0": 6.68, "r²SCAN": 13.3, "PBEsol": 1.57, "PBEsol on the mesh": 2.0}, "core's_part_of_a_in_HSE06_MHz": 2.29, "axial_b_MHz": {"HSE06": -13.9, "DD-PBE0": -11.5, "r²SCAN": -12.9, "PBEsol": -9.94, "PBEsol on the mesh": -5.76}, "principal_values_in_HSE06_MHz": [29.7, 24.5, -14.7], "axis_of_b_in_HSE06": "0.47 0.47 0.75", "notes_on_the_results": {"caution": ["Between the one k-point and the mesh, PBEsol differs by over a third in this shell's largest hyperfine coupling, so every method is rough there."]}}, {"nucleus": "⁷³Ge", "count": 1, "role": "the one with the most spin in HSE06", "place_Å": "1.45 1.43 1.41", "neighbours": "3 Ge at 2.43 to 2.45 Å and 1 Ag at 2.48 Å", "spin_on_each_atom": {"HSE06": 0.234, "DD-PBE0": 0.188, "r²SCAN": 0.211, "PBEsol": 0.157, "PBEsol on the mesh": 0.12}, "spin_in_its_sphere_in_HSE06": {"s": 0.027, "p": 0.12}, "isotropic_a_MHz": {"HSE06": -89.2, "DD-PBE0": -69.8, "r²SCAN": -77.7, "PBEsol": -60.9, "PBEsol on the mesh": -43.2}, "axial_b_MHz": {"HSE06": -12.5, "DD-PBE0": -9.95, "r²SCAN": -11.4, "PBEsol": -8.24, "PBEsol on the mesh": -6.07}, "principal_values_in_HSE06_MHz": [-114, -76.9, -76.4], "axis_of_b_in_HSE06": "0.56 0.56 0.62"}, {"nucleus": "⁷³Ge", "count": 2, "place_Å": "-1.40 1.48 -1.33", "from_the_nearest_atom_with_the_most_spin_Å": 3.95, "neighbours": "3 Ge at 2.41 to 2.45 Å and 1 Ag at 2.43 Å", "spin_on_each_atom": {"HSE06": 0.056, "DD-PBE0": 0.05, "r²SCAN": 0.052, "PBEsol": 0.044, "PBEsol on the mesh": 0.046}, "spin_in_its_sphere_in_HSE06": {"s": 0.006, "p": 0.025, "d": 0.002}, "isotropic_a_MHz": {"HSE06": -21.3, "DD-PBE0": -17.3, "r²SCAN": -19.9, "PBEsol": -14.8, "PBEsol on the mesh": -14.9}, "axial_b_MHz": {"HSE06": -2.77, "DD-PBE0": -2.42, "r²SCAN": -2.61, "PBEsol": -2.1, "PBEsol on the mesh": -2.1}, "principal_values_in_HSE06_MHz": [-26.8, -18.8, -18.2], "axis_of_b_in_HSE06": "0.61 -0.46 0.65"}, {"nucleus": "⁷³Ge", "count": 2, "place_Å": "0.07 -2.79 -2.76", "from_the_nearest_atom_with_the_most_spin_Å": 6.09, "neighbours": "4 Ge at 2.45 to 2.46 Å", "spin_on_each_atom": {"HSE06": 0.034, "DD-PBE0": 0.033, "r²SCAN": 0.033, "PBEsol": 0.031, "PBEsol on the mesh": 0.023}, "spin_in_its_sphere_in_HSE06": {"s": 0.004, "p": 0.017, "d": 0.002}, "isotropic_a_MHz": {"HSE06": -12.6, "DD-PBE0": -11.3, "r²SCAN": -13.6, "PBEsol": -10.9, "PBEsol on the mesh": -8.08}, "axial_b_MHz": {"HSE06": -1.88, "DD-PBE0": -1.79, "r²SCAN": -1.87, "PBEsol": -1.67, "PBEsol on the mesh": -1.12}, "principal_values_in_HSE06_MHz": [-16.4, -11.0, -10.6], "axis_of_b_in_HSE06": "0.55 0.54 0.64"}, {"nucleus": "⁷³Ge", "count": 2, "place_Å": "4.25 1.41 4.27", "from_the_nearest_atom_with_the_most_spin_Å": 4.01, "neighbours": "4 Ge at 2.45 to 2.46 Å", "spin_on_each_atom": {"HSE06": 0.033, "DD-PBE0": 0.031, "r²SCAN": 0.032, "PBEsol": 0.03, "PBEsol on the mesh": 0.022}, "spin_in_its_sphere_in_HSE06": {"s": 0.003, "p": 0.018, "d": 0.001}, "isotropic_a_MHz": {"HSE06": -10.0, "DD-PBE0": -8.94, "r²SCAN": -10.9, "PBEsol": -8.89, "PBEsol on the mesh": -7.1}, "axial_b_MHz": {"HSE06": -2.0, "DD-PBE0": -1.88, "r²SCAN": -2.0, "PBEsol": -1.75, "PBEsol on the mesh": -1.21}, "principal_values_in_HSE06_MHz": [-14.0, -8.18, -7.92], "axis_of_b_in_HSE06": "0.57 0.52 0.63"}, {"nucleus": "⁷³Ge", "count": 3, "place_Å": "4.26 4.26 1.43", "from_the_nearest_atom_with_the_most_spin_Å": 3.99, "neighbours": "4 Ge at 2.44 to 2.45 Å", "spin_on_each_atom": {"HSE06": 0.021, "DD-PBE0": 0.02, "r²SCAN": 0.021, "PBEsol": 0.019, "PBEsol on the mesh": 0.015}, "spin_in_its_sphere_in_HSE06": {"s": 0.002, "p": 0.011, "d": 0.001}, "isotropic_a_MHz": {"HSE06": -6.79, "DD-PBE0": -6.15, "r²SCAN": -7.52, "PBEsol": -5.78, "PBEsol on the mesh": -5.13}, "axial_b_MHz": {"HSE06": -1.24, "DD-PBE0": -1.19, "r²SCAN": -1.26, "PBEsol": -1.12, "PBEsol on the mesh": -0.84}, "principal_values_in_HSE06_MHz": [-9.28, -5.63, -5.47], "axis_of_b_in_HSE06": "0.53 0.53 0.65"}, {"nucleus": "⁷³Ge", "count": 2, "place_Å": "2.83 0.01 2.84", "from_the_nearest_atom_with_the_most_spin_Å": 2.44, "neighbours": "4 Ge at 2.44 to 2.46 Å", "spin_on_each_atom": {"HSE06": 0.031, "DD-PBE0": 0.03, "r²SCAN": 0.028, "PBEsol": 0.028, "PBEsol on the mesh": 0.021}, "spin_in_its_sphere_in_HSE06": {"s": 0.002, "p": 0.011, "d": 0.003}, "isotropic_a_MHz": {"HSE06": -5.95, "DD-PBE0": -5.92, "r²SCAN": -7.72, "PBEsol": -6.08, "PBEsol on the mesh": -4.91}, "axial_b_MHz": {"HSE06": -1.49, "DD-PBE0": -1.38, "r²SCAN": -1.38, "PBEsol": -1.28, "PBEsol on the mesh": -0.9}, "principal_values_in_HSE06_MHz": [-8.93, -4.76, -4.17], "axis_of_b_in_HSE06": "0.60 -0.40 0.69"}, {"nucleus": "⁷³Ge", "count": 1, "place_Å": "-2.82 -2.82 0.08", "from_the_nearest_atom_with_the_most_spin_Å": 6.17, "neighbours": "4 Ge at 2.43 to 2.46 Å", "spin_on_each_atom": {"HSE06": 0.013, "DD-PBE0": 0.013, "r²SCAN": 0.014, "PBEsol": 0.013, "PBEsol on the mesh": 0.013}, "spin_in_its_sphere_in_HSE06": {"s": 0.002, "p": 0.007}, "isotropic_a_MHz": {"HSE06": -5.43, "DD-PBE0": -5.0, "r²SCAN": -5.93, "PBEsol": -4.64, "PBEsol on the mesh": -3.75}, "axial_b_MHz": {"HSE06": -0.82, "DD-PBE0": -0.8, "r²SCAN": -0.87, "PBEsol": -0.8, "PBEsol on the mesh": -0.68}, "principal_values_in_HSE06_MHz": [-7.08, -4.61, -4.61], "axis_of_b_in_HSE06": "0.50 0.50 0.71"}], "agreement_between_methods": {"about": "Each is against HSE06. The overlap is 1 − Σ|s − s′|/Σ(|s| + |s′|) over all atoms, and is 1 where their spins are the same. The counts and the mean are over the shells above that have a principal value of 5 MHz or more in HSE06, and the mean is of the changes' sizes, in the principal value whose axis lies nearest to that of HSE06's largest.", "DD-PBE0": {"overlap_of_the_atoms'_spins": 0.92, "shells_with_the_same_sign_of_a": "8 of 8", "same_strongest_shell": true, "mean_change_in_the_largest_principal_value_percent": 13}, "r²SCAN": {"overlap_of_the_atoms'_spins": 0.95, "shells_with_the_same_sign_of_a": "8 of 8", "same_strongest_shell": true, "mean_change_in_the_largest_principal_value_percent": 8}, "PBEsol": {"overlap_of_the_atoms'_spins": 0.85, "shells_with_the_same_sign_of_a": "8 of 8", "same_strongest_shell": true, "mean_change_in_the_largest_principal_value_percent": 21}}, "host_crystal": {"space_group": "Fd-3m", "primitive_cell_Å": ["0.0000 2.8289 -2.8289", "-2.8285 -2.8288 0.0000", "0.0000 2.8289 2.8289"], "supercell_matrix": [[3, 6, 3], [3, 0, 3], [3, 0, -3]], "nearest_image_Å": 17}, "run_times": ["a rough start in PBEsol or PBEsol+U, an HSE06 relaxation, and the couplings in HSE06 and then in the three other methods, and in PBEsol on a mesh, in VASP (216 atoms): 31,650 s on 32 vCPUs (AMD EPYC)."]}